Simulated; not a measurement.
{"formula": "Pb2ZrTiO6", "space_group": "R3m", "property": "surface energy and band edges", "of": {"face": "(1 0 -1 4)", "terminations": ["half a plane of O, with 2 O at 0.09 Å and 2 Pb at 1.09 Å beneath it as cut", "half a plane of O, with 2 O at 1.36 Å and ZrTi at 1.58 Å beneath it as cut"]}, "method": {"name": "r²SCAN on a slab", "program": "dft"}, "notes": ["The cut leaves half of one plane on each side, and a face that ends in a whole plane can have very different values.", "The slab's two sides differ, so its energy and stress are their means, and any pair of numbers is in the order of the terminations.", "The slab is bare and stoichiometric. A learned potential (PET-OMat) chose its cut.", "The values leave out spin–orbit coupling.", "The remaining notes are on the crystal's structure and ground state.", "In a wide-gap oxide of Ti, V, Nb, Ta, Mo or W, the gap in r²SCAN is typically 0 to 15% below the measured edge of absorption, by our tests."], "caution": "Some of these results are doubtful; see the notes after them.", "structure": {"cell": {"a": 5.735, "c": 14.245}, "sites": [["Pb", "3a", 0, 0, 0], ["Pb", "3a", 0, 0, 0.4975], ["Zr", "3a", 0, 0, 0.7296], ["Ti", "3a", 0, 0, 0.2297], ["O", "9b", 0.1667, 0.8333, 0.2936], ["O", "9b", 0.1768, 0.8232, 0.7987]], "relaxed_in": "r²SCAN", "starting_structure": "a calculated one from the Materials Project", "slab": {"atoms": 60, "thickness_A": 17.4, "surface_cell": {"a": 5.73, "b": 8.15, "gamma": 90.0}}}, "values": {"mean_surface_energy_J_per_m2": null, "ionisation_energy_eV": null, "electron_affinity_eV": null}, "ground_state": {"method": "r²SCAN", "program": "dft", "energy_above_hull_meV_per_atom": 31, "magnetic_order": "none"}, "notes_on_the_results": {"notes": ["As cut, the slab has an electric field inside, from a polar cut or from charge that passes between its sides, and it wasn't relaxed. Another termination of this face needn't have one. Such a field tilts a slab's levels, and makes its energy depend on its thickness. So its figures are unreliable, and none is given as a value.", "The cut breaks 6.4 Pb–O (2.44 to 2.48 Å), 6.4 Zr–O (2.01 to 2.21 Å) and 2.1 Ti–O (2.09 Å) bonds per nm², besides 8.6 Pb–O (2.91 to 2.92 Å) contacts, for the two new faces together.", "The remaining notes are on the crystal's structure and ground state.", "Another structure of this formula, one from the Materials Project in space group P4mm, lies 10 meV per atom below the crystal."], "on_the_method": {"known_error": "None applies, since it gives no value."}}, "run_times": {"this_property": ["The learned potential PET-OMat, first guess at the structure, which DFT may not use (10 atoms): 7 s on 4 vCPUs (AMD EPYC).", "The learned potential PET-OMat, screening and relaxations of candidate slabs, 5 runs (at most 128 atoms): from 2.8 min (1 face) to 13 min (13 faces) on 16 vCPUs (AMD EPYC), summing to 27 min.", "r²SCAN relaxation in a fixed cell, 2 runs (6 k-points, cell with vacuum): 36 s (40 atoms, 11 steps) and 71 s (60 atoms, 10 steps) on 16 vCPUs (AMD EPYC).", "r²SCAN single point, 19 runs: from 24 s (40 atoms, 12 k-points, cell with vacuum) to 14 min (100 atoms, 60 k-points, cell with vacuum) on 16 vCPUs (AMD EPYC), summing to 56 min.", "r²SCAN single point, 7 runs: from 15 s (10 atoms, 108 k-points) to 37 s (20 atoms, 72 k-points) on 4 vCPUs (AMD EPYC), summing to 2.7 min.", "r²SCAN single point with band energies (60 atoms, 12 k-points, bands at 29 k-points, cell with vacuum): 88 s on 16 vCPUs (AMD EPYC).", "r²SCAN single point with band energies, 2 runs (10 atoms, bands at 1 k-point): 7 s (50 k-points) and 7 s (4×4×4 k-mesh) on 4 vCPUs (AMD EPYC).", "HSE06 single point with band energies (10 atoms, 50 k-points, bands at 2 k-points): 22 s on 16 vCPUs (AMD EPYC).", "HSE06 single point (40 atoms, 6 k-points, cell with vacuum): 11 min on 16 vCPUs (AMD EPYC).", "Together these used 26 vCPU-hours.", "These runs were for 7 cuts of its faces together."]}}